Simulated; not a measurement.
{"formula": "Sc6Hf3Zr", "space_group": "P2_1/m", "property": "magnetic ground state among collinear orders", "method": {"name": "r²SCAN", "program": "dft", "known_error": "On metals with no moment on V to Ni or in an f shell in our tests, it told rightly whether a magnet has a net moment or is an antiferromagnet in 4 of 7, gave moments to 7 of 18 that have no magnetic order, and made weak magnets' moments several times too large. Its competing phases and elements may have used any of our builds. Put on one zero, their energies agreed within 0.13 meV per atom in nine of ten, but about one magnetic run in fifty ended in another state."}, "notes": ["The moments are spins alone, and a site's is that within a sphere whose radius is about 0.4 of its atom's shortest bond.", "A label such as Sc1 counts that element's sites, in the structure's order.", "The values with spin–orbit coupling rest on a further run, with no atom moved and the spins started along c. All the others leave it out."], "caution": "Some of these results are doubtful; see the notes after them.", "values": {"magnetic_order": "antiferromagnetic", "kind_of_order_is_decided_in_this_method": false, "net_moment_μB_per_formula_unit": 0.0, "site_moments_μB": {"Sc1": [0.12, -0.12], "Sc3": [0.08, -0.08], "Sc4": [0.08, -0.08], "Sc5": [0.22, -0.22], "Sc6": [0.05, -0.05], "Hf1": [0.32, -0.32], "Hf2": [0.07, -0.07], "Zr": [0.23, -0.23]}, "with_spin_orbit": {"sizes_of_spin_moments_μB": {"Sc": {"from": 0.01, "to": 0.21}, "Hf": {"from": 0.01, "to": 0.31}, "Zr": 0.23}}, "without_it_on_the_same_k_points": {"sizes_of_spin_moments_μB": {"Sc": {"from": 0.02, "to": 0.22}, "Hf": {"from": 0.01, "to": 0.32}, "Zr": 0.23}}, "list_of_orders": [{"order": "the ground state's order (spins opposed in none of the Sc5–Zr pairs at 3.24 Å, none of the Hf1–Hf1 pairs at 5.34 Å and all of the Zr–Zr pairs at 7.48 Å)", "energy_meV_per_magnetic_atom": -0.3}, {"order": "parallel spins", "energy_meV_per_magnetic_atom": 0}, {"order": "spins opposed in none of the Sc5–Zr pairs at 3.24 Å, all of the Hf1–Hf1 pairs at 5.34 Å and none of the Zr–Zr pairs at 7.48 Å", "energy_meV_per_magnetic_atom": 0.2}]}, "structure": {"cell": {"a": 10.155, "b": 3.187, "c": 15.426, "beta": 109.03}, "sites": [["Sc", "2e", 0.0359, 0.25, 0.1031], ["Sc", "2e", 0.1504, 0.25, 0.7963], ["Sc", "2e", 0.4318, 0.25, 0.3896], ["Sc", "2e", 0.5652, 0.25, 0.1019], ["Sc", "2e", 0.6581, 0.25, 0.8154], ["Sc", "2e", 0.7529, 0.25, 0.5025], ["Hf", "2e", 0.2496, 0.25, 0.9973], ["Hf", "2e", 0.8537, 0.25, 0.6993], ["Hf", "2e", 0.9628, 0.25, 0.3959], ["Zr", "2e", 0.3367, 0.25, 0.6831]], "relaxed_in": "r²SCAN", "starting_structure": "a calculated one from the Alexandria database"}, "ground_state": {"method": "r²SCAN", "program": "dft", "energy_above_hull_meV_per_atom": 68}, "notes_on_the_results": {"notes": ["By their coarse meshes of k-points, the list's energies can be several meV off.", "The magnetic order is undecided, since the lowest states are too close to rank with confidence. One of them has a net moment of 1.9 μB per formula unit, and the values are for another. Spins are parallel out to 7.16 Å, and opposed in all of the Zr–Zr pairs at 7.48 Å and in none of the Sc5–Sc5 pairs at 7.57 Å. DFT often gives a metal weak moments that the real one lacks, so this one's may not be real.", "This is the lowest state found from 36 collinear starts. The list's distances and energies, per magnetic atom, are from rougher runs with fewer k-points, on the structure relaxed from parallel spins. With the full k-points, and relaxed only where that promised a gain, this state lies 0.3 meV per magnetic atom below parallel spins. Relaxing this order promised next to no gain, so its structure is the one to which the parallel start relaxed. The list leaves out further states, from +0.3 up. The atoms that count as magnetic here are 1/6 of the Sc, 1/3 of the Hf and all of the Zr."]}}